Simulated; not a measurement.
{"formula": "Cs5H3I2", "space_group": "C2/m", "property": "orbital make-up of the electronic states", "method": {"name": "r²SCAN+rVV10, with Löwdin's projections of the states", "program": "our DFT code", "known_error": "In our tests on 61 crystals, our DFT code and VASP agreed within 0.05 eV on a centre and 1 point on a share nine times in ten, but another choice of orbitals often changes a share by 10 to 60% of itself, and typically moves a centre by 0.1 eV, or by 0.3 for an early metal's d and 0.7 for a metal's p."}, "notes": ["Our DFT code projects the states on free atoms' orbitals, made orthogonal by Löwdin's method, and our own script averages over energy, so counts and shares are approximate.", "A shell's centre is the mean energy of the middle 80% of its filled states, over all its element's atoms, and its marks are the means around their 10% and 90% points. Its count includes its share of the bonds, so a formally empty shell has one too.", "Energies are from the valence-band top, and states are counted down to −12 eV, or −17 for Cs 5p and I 5p. A shell may have gaps between its marks, so its centre is a mean and needn't be a level. Weight in a distant band can pull a mark far out, and the centre too.", "The shares of the highest filled and the lowest empty state are means over any states that are degenerate with them. Those within 0.3 eV can differ, since a flatter band nearby can outweigh that state.", "The empty d shell of Cs isn't projected on, so the other atoms' shares take in part of that weight.", "These states are calculated without spin–orbit coupling, which would split Cs 5p and I 5p.", "The remaining notes are on the crystal's structure and ground state.", "The gap in r²SCAN+rVV10 is typically 20 to 30% too narrow, by our tests."], "caution": "Some of these results are doubtful; see the notes after them.", "structure": {"cell": {"a": 16.817, "b": 4.979, "c": 11.987, "beta": 124.36}, "sites": [["Cs", "2a", 0, 0, 0], ["Cs", "4i", 0.0729, 0, 0.4072], ["Cs", "4i", 0.3109, 0, 0.1783], ["H", "2d", 0, 0.5, 0.5], ["H", "4i", 0.1168, 0, 0.878], ["I", "4i", 0.3256, 0, 0.7306]], "relaxed_in": "r²SCAN+rVV10", "starting_structure": "a calculated one from the Alexandria database"}, "values": {"filled_shells": {"Cs 5p": {"electrons_per_atom": 6.0, "centre_eV": -8.36, "lower_mark_eV": -8.7, "upper_mark_eV": -8.1}, "H 1s": {"electrons_per_atom": 1.6, "centre_eV": -0.36, "lower_mark_eV": -0.8, "upper_mark_eV": -0.1}, "I 5p": {"electrons_per_atom": 5.7, "centre_eV": -2.1, "lower_mark_eV": -2.3, "upper_mark_eV": -1.9}}, "shares_within_0.3_eV_of_the_valence_band_top_percent": {"H 1s": 82, "I 5p": 1, "the rest": 16}, "shares_within_0.3_eV_of_the_conduction_band_bottom_percent": {"I 5p": 1, "H 1s": 1, "the rest": 98}, "shares_of_the_highest_filled_state_percent": {"H 1s": 87, "I 5p": 1, "the rest": 12}, "shares_of_the_lowest_empty_state_percent": {"I 5p": 1, "the rest": 99}}, "ground_state": {"method": "r²SCAN+rVV10", "program": "our DFT code", "energy_above_hull_meV_per_atom": 35, "magnetic_order": "none"}, "notes_on_the_results": {"notes": ["The highest energy at which Cs 5p holds most of the states is −7.98 eV, and the next band begins 5.50 eV above that.", "The rest of the states lies in shells that aren't named, such as most elements' outer s, or in no orbital, as between the atoms. At the conduction-band bottom it is so large that the named shells are a poor description. Most metals' empty p shells aren't projected on, so their neighbours' counts and shares take in part of that weight."]}, "run_times": {"this_property": ["Our DFT code, r²SCAN+rVV10 single point with density of states (10 atoms, 6×6×6 k-mesh, 12×12×12 k-mesh for the density of states): 92 s on 16 vCPUs (Intel Xeon)."]}}